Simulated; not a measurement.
{"formula": "SrCaPd2Sn4", "space_group": "Amm2", "property": "optical response and colour of a metal", "method": {"name": "r²SCAN", "program": "dft", "known_error": "In our tests on 21 metals, its reflectance near 633 nm missed the measured one by 4 percentage points in the median, but by 19 to 28 in copper, TiN and AuAl₂, and in an earlier test by 38 in VN."}, "notes": ["The spectrum is that of independent particles, without local fields or spin–orbit coupling. The free electrons' damping isn't calculated, but taken as 0.1 eV. The transitions between bands are smeared by 0.1 eV, and their lifetimes, which would smooth peaks and dips, are left out.", "A reflectance is a flat surface's at normal incidence, and the colour is that of its mirror reflection in daylight. They and ε are means over polarisations. The film is free-standing and has that mean ε, and the sunlight is AM1.5G. The sphere is far smaller than the wavelength, and a value for a range is a mean over photon energy. The dip is the lowest clear local minimum from 390 to 750 nm, and its place is only rough.", "The lowest plasmon is taken as the first energy at which ε₁ rises through zero with an ε₂ under 2, or under 5 if that zero is sharp. The strongest peak of energy loss can lie far higher. Over 8 eV ε₁ often grazes zero, so the plasmon can be many eV wide, and another zero could have counted. Its energy hasn't been tested against measurement."], "structure": {"cell": {"a": 7.526, "b": 4.461, "c": 11.567}, "sites": [["Sr", "2a", 0, 0, 0], ["Ca", "2b", 0.5, 0, 0.1305], ["Pd", "2a", 0, 0, 0.2721], ["Pd", "2b", 0.5, 0, 0.8593], ["Sn", "4c", 0.2052, 0, 0.7108], ["Sn", "4c", 0.3002, 0, 0.4163]], "relaxed_in": "r²SCAN", "starting_structure": "a calculated one from the Open Quantum Materials Database"}, "values": {"unscreened_plasma_energy_of_free_electrons_eV": 4.58, "least_unscreened_plasma_energy_over_polarisations_eV": 4.52, "polarisation_of_plasmon_and_onset": "none, as they are those of the mean ε", "lowest_plasmon_eV": 12.6, "interband_onset_eV": null, "reflectance_percent": {"450 nm": 51, "550 nm": 49, "633 nm": 47, "650 nm": 47}, "permittivity_at_633_nm": {"ε1": 2.7, "ε2": 16}, "dip_in_reflectance": {"wavelength_nm": 670, "reflectance_percent": 47}, "interband_ε2": {"0.5 eV": 36, "0.75 eV": 29, "1 eV": 16, "1.25 eV": 15, "1.5 eV": 15, "2 eV": 16, "3 eV": 14, "5 eV": 6.0}, "colour_CIELAB": {"L*": 75, "a*": 0, "b*": -2, "C*": 2}, "sunlight_absorbed_by_an_opaque_piece_percent": 45, "daylight_through_a_10_nm_film_percent": 28, "width_of_hyperbolic_range_eV": 0.0, "absorption_of_a_small_sphere_in_water_um2_per_um3": {"400 to 700 nm": 16, "700 to 1350 nm": 8.2}, "mean_interband_ε2_from_800_to_2500_nm": 21}, "ground_state": {"method": "r²SCAN", "program": "dft", "energy_above_hull_meV_per_atom": 12, "magnetic_order": "none"}, "notes_on_the_results": {"notes": ["The free electrons' plasma energy is 4.58 eV (4.7 along a, 4.5 along b and 4.5 along c). The mean ε₁ first rises through zero at 1.51 eV, but with an ε₂ of 15 that is too damped to count as a plasmon. The lowest zero that is sharp, or has little loss, is the plasmon at 12.60 eV.", "The mean ε₂ of the transitions between bands is already over 1 at 0.3 eV, the lowest energy that is looked at, so no onset is given. A clear window, in which it stays under 1 just above the plasmon, is looked for only where the plasmon lies under 5 eV.", "At 633 nm, by axis, ε is 0.89 + 15i along a, 6.9 + 13i along b and 0.36 + 18i along c. Depending on the polarisation, it reflects 48% along a, 41% along b and 52% along c, a contrast of 11 points.", "The absorption of a small sphere of it in water has no strong, clear peak between 0.5 and 5 eV, but rises to 85 μm² per μm³ by 5 eV. The sphere's plasmon needs ε₁ near −3.5 and a small ε₂.", "From 2.01 eV to 2.94 eV, ε₁ is negative for one polarisation and positive for another, and that is the widest of several such stretches. But to count as hyperbolic it has to be larger in size than ε₂ in both, and no such range is 0.05 eV wide. Within that stretch it comes nearest at 2.53 eV, where ε is 2.0 + 15i along a, 5.9 + 17i along b and −4.9 + 14i along c."]}, "run_times": {"this_property": ["r²SCAN single point with independent-particle optics (8 atoms, 320 k-points, 75 empty bands, k·p interpolation between the k-points): 72 min on 4 vCPUs (AMD EPYC)."]}}